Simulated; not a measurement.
{"formula": "HfRhIrIn", "space_group": "I-4m2", "property": "Bader charges", "method": {"name": "r²SCAN, with Bader's analysis of the density", "program": "our DFT code", "known_error": "In our tests on over 100 crystals, our DFT code's and VASP's mean charges of an element differed by 0.01 e in the median, and by about 0.3 e at most, in perchlorates, where our DFT code's match a calculation with all the electrons."}, "notes": ["A Bader charge is not an oxidation state: in a salt it's usually smaller, and in an alloy it also counts how the atoms share the space.", "Our own script averages the atoms' charges, and gives any maximum of the density on a bond between two like atoms of a non-metal or metalloid to those atoms.", "Electrons between the atoms, as in an electride, count as an atom's unless the density has a maximum there.", "The values leave out spin–orbit coupling."], "structure": {"cell": {"a": 4.34, "c": 7.114}, "sites": [["Hf", "2a", 0, 0, 0], ["Rh", "2c", 0, 0.5, 0.25], ["Ir", "2d", 0, 0.5, 0.75], ["In", "2b", 0, 0, 0.5]], "relaxed_in": "r²SCAN", "starting_structure": "a calculated one from the Open Quantum Materials Database"}, "values": {"mean_charges_e": {"Hf": 1.78, "Rh": -0.88, "Ir": -1.46, "In": 0.56}, "mean_basin_volumes_Å3": {"Hf": 12.3, "Rh": 18.2, "Ir": 21.5, "In": 14.9}}, "ground_state": {"method": "r²SCAN", "program": "our DFT code", "energy_above_hull_meV_per_atom": 0, "magnetic_order": "none"}, "run_times": {"this_property": ["Our DFT code, r²SCAN single point with Bader charges (4 atoms, 15×15×15 k-mesh): 42 s on 4 vCPUs (AMD EPYC)."]}}